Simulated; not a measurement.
{"formula": "ScGaSn", "space_group": "Cmcm", "property": "optical response and colour of a metal", "method": {"name": "r²SCAN", "program": "dft", "known_error": "In our tests on 21 metals, its reflectance near 633 nm missed the measured one by 4 percentage points in the median, but by 19 to 28 in copper, TiN and AuAl₂, and in an earlier test by 38 in VN."}, "notes": ["The spectrum is that of independent particles, without local fields or spin–orbit coupling. The free electrons' damping isn't calculated, but taken as 0.1 eV. The transitions between bands are smeared by 0.1 eV, and their lifetimes, which would smooth peaks and dips, are left out.", "A reflectance is a flat surface's at normal incidence, and the colour is that of its mirror reflection in daylight. They and ε are means over polarisations. The film is free-standing and has that mean ε, and the sunlight is AM1.5G. The sphere is far smaller than the wavelength, and a value for a range is a mean over photon energy.", "The lowest plasmon is taken as the first energy at which ε₁ rises through zero with an ε₂ under 2, or under 5 if that zero is sharp. The strongest peak of energy loss can lie far higher. Over 8 eV ε₁ often grazes zero, so the plasmon can be many eV wide, and another zero could have counted. Its energy hasn't been tested against measurement."], "values": {"unscreened_plasma_energy_of_free_electrons_eV": 5.18, "least_unscreened_plasma_energy_over_polarisations_eV": 4.5, "polarisation_of_plasmon_and_onset": "along c", "lowest_plasmon_eV": 14.35, "interband_onset_eV": null, "reflectance_percent": {"450 nm": 55, "550 nm": 60, "633 nm": 63, "650 nm": 63}, "permittivity_at_633_nm": {"ε1": -6.9, "ε2": 23}, "interband_ε2": {"0.5 eV": 61, "0.75 eV": 48, "1 eV": 42, "1.25 eV": 38, "1.5 eV": 31, "2 eV": 22, "3 eV": 16, "5 eV": 9.1}, "plasmonic_quality_−ε1/ε2_at_633_nm": 0.31, "colour_CIELAB": {"L*": 82, "a*": 1, "b*": 4, "C*": 4}, "sunlight_absorbed_by_an_opaque_piece_percent": 35, "daylight_through_a_10_nm_film_percent": 22, "width_of_hyperbolic_range_eV": 0.0, "absorption_of_a_small_sphere_in_water_um2_per_um3": {"400 to 700 nm": 15, "700 to 1350 nm": 4.3}, "mean_interband_ε2_from_800_to_2500_nm": 43}, "structure": {"cell": {"a": 4.157, "b": 14.761, "c": 4.09}, "sites": [["Sc", "4c", 0, 0.0971, 0.25], ["Ga", "4c", 0, 0.7457, 0.25], ["Sn", "4c", 0, 0.4248, 0.25]], "relaxed_in": "r²SCAN", "starting_structure": "a calculated one from the Alexandria database"}, "ground_state": {"method": "r²SCAN", "program": "dft", "energy_above_hull_meV_per_atom": 108, "magnetic_order": "none"}, "notes_on_the_results": {"notes": ["The free electrons' plasma energy is 5.18 eV (4.5 along a, 4.5 along b and 6.3 along c). The plasmon is given for light polarised along c, where the crystal conducts best. That polarisation's ε₁ first rises through zero at 1.76 eV, but with an ε₂ of 20 that is too damped to count as a plasmon. The lowest zero that is sharp, or has little loss, is the plasmon at 14.35 eV.", "For light polarised along c, the ε₂ of the transitions between bands is already over 1 at 0.3 eV, the lowest energy that is looked at, so no onset is given. A clear window, in which it stays under 1 just above the plasmon, is looked for only where the plasmon lies under 5 eV.", "At 633 nm, by axis, ε is −1.6 + 25i along a, −18 + 19i along b and −1.1 + 23i along c. Depending on the polarisation, it reflects 58% along a, 74% along b and 57% along c, a contrast of 17 points.", "The absorption of a small sphere of it in water has no strong, clear peak between 0.5 and 5 eV, but rises to 57 μm² per μm³ by 5 eV. The sphere's plasmon needs ε₁ near −3.5 and a small ε₂.", "From 1.12 eV to 1.42 eV, ε₁ is negative for one polarisation and positive for another, and that is the widest of several such stretches. But to count as hyperbolic it has to be larger in size than ε₂ in both, and no such range is 0.05 eV wide. Within that stretch it comes nearest at 1.24 eV, where ε is 2.6 + 34i along a, −20 + 59i along b and −14 + 25i along c."]}, "run_times": {"this_property": ["r²SCAN single point with independent-particle optics (6 atoms, 512 k-points, 256-point k-mesh for the optics, 87 bands, k·p interpolation between the k-points): 81 s on 4 vCPUs (Intel Xeon)."]}}